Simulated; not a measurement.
{"formula": "BaSr2CaSb2O", "space_group": "I4mm", "property": "dielectric response", "method": {"name": "r²SCAN perturbation theory for the field, and r²SCAN+rVV10 finite displacements for the vibrations, at 0 K", "program": "dft", "known_error": "In our tests against measurements, in r²SCAN, electronic permittivities of main-group and closed-shell compounds were typically 4% too high (65 crystals), and static ones under 20 were 4% off (85, mostly measured at room temperature)."}, "notes": ["In our tests on crystals that have gaps under 1.5 eV and no Pb or Bi, the electronic permittivity was up to 40% off.", "The indices and the reflectance, at normal incidence, hold well below the gap and above the vibrations, and the polarisability is by Clausius and Mossotti's relation. A single permittivity is a mean over directions, and the single index and the reflectance follow from the mean electronic permittivity. The principal indices are listed lowest first, and the birefringence is their spread.", "Tensors have x along a and y in the plane of a and b, and a Born tensor is that of the atom at its site's listed position, with a row for each direction of the field. An element's sites are numbered in the structure's order.", "The listed frequencies are harmonic, at Γ and transverse, with each degenerate set given once. Stability away from Γ wasn't calculated.", "The static permittivity is for a cell that keeps its shape, so it leaves out any part from a piezoelectric strain.", "The values leave out spin–orbit coupling.", "The remaining notes are on the crystal's structure and ground state.", "The gap in r²SCAN+rVV10 is typically 20 to 30% too narrow, by our tests.", "With spin–orbit coupling a gap in r²SCAN+rVV10 is usually too narrow, so it needn't be nearer the real one than the gap without."], "caution": "Some of these results are doubtful; see the notes after them.", "values": {"static_permittivity": 17.5, "electronic_permittivity": 7.52, "ionic_permittivity": 9.99, "refractive_index": 2.74, "principal_refractive_indices": [2.691, 2.768, 2.768], "birefringence": 0.077, "reflectance_below_the_gap": 0.217, "electronic_polarisability_Å3_per_formula_unit": 35.2, "static_permittivity_tensor": [[19.2, 0, 0], [0, 19.2, 0], [0, 0, 14.0]], "electronic_permittivity_tensor": [[7.66, 0, 0], [0, 7.66, 0], [0, 0, 7.24]], "born_charges_e": [{"site": "Ba", "mean": 2.31, "tensor": [[2.44, 0, 0], [0, 2.44, 0], [0, 0, 2.06]]}, {"site": "Sr", "mean": 2.32, "tensor": [[2.64, 0, 0], [0, 2.03, 0], [0, 0, 2.31]]}, {"site": "Ca", "mean": 2.49, "tensor": [[2.55, 0, 0], [0, 2.55, 0], [0, 0, 2.38]]}, {"site": "Sb1", "mean": -3.21, "tensor": [[-3.34, 0, 0], [0, -3.34, 0], [0, 0, -2.97]]}, {"site": "Sb2", "mean": -3.13, "tensor": [[-3.07, 0, 0], [0, -3.07, 0], [0, 0, -3.26]]}, {"site": "O", "mean": -3.11, "tensor": [[-3.25, 0, 0], [0, -3.25, 0], [0, 0, -2.83]]}], "infrared_active_frequencies_cm-1": [57, 96, 96, 100, 106, 114, 140, 163, 197, 292, 302], "permittivity_that_each_adds": [0.6, 0.6, 2.17, 3.13, 0.42, 0.1, 0.71, 0.42, 0.02, 1.3, 0.52], "other_optical_frequencies_cm-1": [97], "highest_polar_longitudinal_frequency_cm-1": 337}, "structure": {"cell": {"a": 4.958, "c": 17.539}, "sites": [["Ba", "2a", 0, 0, 0], ["Sr", "4b", 0, 0.5, 0.182], ["Ca", "2a", 0, 0, 0.336], ["Sb", "2a", 0, 0, 0.5421], ["Sb", "2a", 0, 0, 0.8123], ["O", "2a", 0, 0, 0.2039]], "relaxed_in": "r²SCAN+rVV10", "starting_structure": "a calculated one from the Open Quantum Materials Database"}, "ground_state": {"method": "r²SCAN+rVV10", "program": "dft", "energy_above_hull_meV_per_atom": 80, "magnetic_order": "none"}, "notes_on_the_results": {"notes": ["The least direct gap is only 1.20 eV in r²SCAN+rVV10, whose gaps are usually too narrow, so the electronic permittivity and the figures that grow with it may be too large. In our tests r²SCAN's ε∞ was 7% above measurement in GaAs, but 29% in Cu₂O, whose band edge has d states.", "Of the 9.99 that the ions add to the mean permittivity, 3.13 comes from the vibration at 100 cm⁻¹ (kinetic energy 60% Sb, 21% Ba and 15% Ca), 2.17 from that at 96 cm⁻¹ (45% Sb, 29% Sr and 16% Ca) and 1.30 from that at 292 cm⁻¹ (94% O). The lowest vibration that adds 0.1 or more is at 57 cm⁻¹ (44% Sb, 43% Ba and 12% Sr), and adds 0.60. The polar vibrations' mean frequency, weighted by what each adds and taken over inverse squares, is 104 cm⁻¹.", "The lowest optical vibration's kinetic energy is 44% Sb, 43% Ba and 12% Sr, and the highest one's 88% O."]}, "run_times": {"this_property": ["r²SCAN+rVV10 finite-difference Γ-point phonons with their ground state (7 atoms, 100 k-points): 39 s on 16 vCPUs (Intel Xeon).", "r²SCAN DFPT permittivity and Born charges with their ground state (7 atoms, 100 k-points, 600-point k-mesh for the density and further k-points of its own for the field's response): 55 s on 16 vCPUs (AMD EPYC).", "Together these used 25 vCPU-minutes."]}}